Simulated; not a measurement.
{"formula": "LiMo2O5(AsO4)", "space_group": "Pmmn", "property": "phonon spectrum", "method": {"name": "harmonic phonons by finite displacements in r²SCAN", "program": "Our DFT code for the forces and phonopy 4.13 for the interpolation, with our own scripts for the force constants and sums", "known_error": "In our tests of r²SCAN, 11 of 136 crystals with a measured structure had an imaginary mode, and in 7 crystals whose lowest mode was at 20i to 73i cm⁻¹, VASP's lay within 9 cm⁻¹ of it."}, "notes": ["The force constants are from frozen waves at 8 distinct wavevectors, on a superlattice that is at least 10 Å across.", "The LO–TO splitting is from Born charges and ε∞ found by perturbation theory in our DFT code with r²SCAN.", "The optical frequencies at Γ are without the shift of the longitudinal modes.", "The zone's boundary is listed only where a wave doubles the cell.", "The dispersion's lines are in the reciprocal axes of the conventional cell, and run from Γ up to the wave that doubles the primitive cell. A point with * is interpolated, which is least sure for the lowest branches, and can make a real mode imaginary. At ζ = 0 the longitudinal modes have their shift for that direction. A mode with * that lies below the lowest calculated one may be the interpolation's own error.", "A negative frequency is an imaginary one.", "Wavevectors q are in the reciprocal axes of the conventional cell.", "The remaining notes are on the crystal's structure and ground state.", "In a wide-gap oxide of Ti, V, Nb, Ta, Mo or W, the gap in r²SCAN is typically 0 to 15% below the measured edge of absorption, by our tests."], "caution": "Some of these results are doubtful; see the notes after them.", "values": {"has_imaginary_modes": true, "most_imaginary_frequency_cm-1": -25, "most_imaginary_at": "q = (0, 1/2, 1/2)", "highest_frequency_cm-1": 1041, "optical_frequencies_at_gamma_cm-1": [7, 7, 23, 56, 62, 64, 76, 83, 84, 129, 129, 136, 138, 140, 142, 168, 181, 192, 197, 209, 224, 238, 238, 244, 250, 255, 269, 275, 278, 282, 311, 326, 328, 333, 335, 341, 342, 346, 357, 358, 361, 361, 369, 375, 378, 379, 387, 388, 401, 409, 410, 423, 425, 467, 520, 598, 609, 619, 644, 807, 813, 814, 840, 851, 882, 917, 920, 925, 929, 956, 965, 1002, 1005, 1031, 1038], "highest_longitudinal_frequency_at_gamma_cm-1": 1041, "frequencies_at_zone_boundary_cm-1": {"q = (0, 1/2, 1/2)": [-25, -25, 58, 58, 68, 68, 68, 68, 96, 96, 106, 106, 111, 111, 117, 117, 149, 149, 159, 159, 196, 196, 198, 198, 244, 244, 251, 251, 270, 270, 274, 274, 290, 290, 333, 333, 339, 339, 348, 348, 349, 349, 364, 364, 368, 368, 375, 375, 400, 400, 402, 402, 405, 405, 423, 423, 503, 503, 598, 598, 684, 684, 811, 811, 822, 822, 879, 879, 923, 923, 934, 934, 953, 953, 1024, 1024, 1034, 1034], "q = (0, 1/2, 0)": [-20, -20, 56, 56, 59, 59, 61, 61, 104, 104, 108, 108, 111, 111, 118, 118, 143, 143, 161, 161, 192, 192, 201, 201, 244, 244, 252, 252, 267, 267, 273, 273, 296, 296, 336, 336, 342, 342, 349, 349, 352, 352, 362, 362, 366, 366, 374, 374, 398, 398, 402, 402, 405, 405, 417, 417, 503, 503, 602, 602, 692, 692, 812, 812, 838, 838, 865, 865, 918, 918, 934, 934, 953, 953, 1022, 1022, 1038, 1038], "q = (0, 0, 1/2)": [16, 18, 19, 20, 33, 52, 62, 68, 70, 72, 84, 86, 117, 127, 128, 129, 139, 148, 166, 186, 189, 199, 218, 220, 232, 236, 247, 251, 252, 274, 275, 278, 284, 311, 333, 333, 335, 340, 342, 344, 345, 355, 355, 364, 371, 375, 379, 385, 386, 387, 389, 396, 409, 414, 425, 428, 467, 520, 604, 623, 635, 641, 808, 813, 814, 836, 853, 898, 920, 925, 929, 956, 965, 978, 1002, 1005, 1033, 1039], "q = (1/2, 1/2, 1/2)": [43, 43, 75, 75, 104, 104, 108, 108, 111, 111, 125, 125, 136, 136, 147, 147, 154, 154, 192, 192, 207, 207, 216, 216, 224, 224, 261, 261, 266, 266, 278, 278, 280, 280, 337, 337, 341, 341, 347, 347, 348, 348, 361, 361, 363, 363, 379, 379, 381, 381, 388, 388, 394, 394, 414, 414, 498, 498, 599, 599, 656, 656, 813, 813, 820, 820, 869, 869, 907, 907, 975, 975, 1000, 1000, 1004, 1004, 1025, 1025], "q = (1/2, 0, 0)": [45, 45, 68, 68, 72, 72, 107, 107, 123, 123, 123, 123, 128, 128, 139, 139, 176, 176, 198, 198, 200, 200, 224, 224, 231, 231, 247, 247, 268, 268, 269, 269, 271, 271, 336, 336, 337, 337, 350, 350, 354, 354, 358, 358, 364, 364, 369, 369, 381, 381, 390, 390, 399, 399, 439, 439, 496, 496, 600, 600, 621, 621, 804, 804, 832, 832, 877, 877, 909, 909, 962, 962, 992, 992, 1016, 1016, 1028, 1028], "q = (1/2, 0, 1/2)": [46, 46, 51, 51, 71, 71, 105, 105, 123, 123, 123, 123, 131, 131, 140, 140, 175, 175, 200, 200, 202, 202, 220, 220, 232, 232, 254, 254, 264, 264, 269, 269, 276, 276, 324, 324, 336, 336, 354, 354, 354, 354, 358, 358, 364, 364, 378, 378, 381, 381, 390, 390, 397, 397, 436, 436, 496, 496, 600, 600, 621, 621, 802, 802, 833, 833, 877, 877, 909, 909, 961, 961, 993, 993, 1016, 1016, 1026, 1026], "q = (1/2, 1/2, 0)": [67, 67, 68, 68, 104, 104, 106, 106, 121, 121, 121, 121, 135, 135, 149, 149, 151, 151, 188, 188, 206, 206, 213, 213, 222, 222, 260, 260, 271, 271, 278, 278, 284, 284, 338, 338, 343, 343, 344, 344, 352, 352, 361, 361, 362, 362, 371, 371, 379, 379, 390, 390, 396, 396, 414, 414, 498, 498, 600, 600, 654, 654, 817, 817, 820, 820, 868, 868, 908, 908, 973, 973, 1000, 1000, 1004, 1004, 1026, 1026]}, "dispersion_cm-1": {"(ζ, 0, 0)": {"ζ = 0": [0, 0, 0, 7, 7, 23, 56, 63, 71, 76, 83, 84, 129, 129, 136, 138, 140, 142, 168, 181, 197, 197, 209, 224, 238, 244, 250, 255, 255, 269, 275, 278, 282, 311, 326, 328, 333, 335, 341, 342, 357, 357, 358, 361, 369, 375, 378, 379, 387, 388, 401, 404, 409, 410, 423, 425, 467, 520, 598, 609, 619, 644, 807, 814, 840, 851, 872, 882, 917, 920, 925, 929, 965, 1002, 1005, 1020, 1031, 1038], "ζ = 1/4*": [28, 37, 51, 52, 75, 78, 79, 85, 87, 94, 104, 114, 126, 132, 133, 143, 160, 164, 166, 181, 196, 201, 216, 227, 234, 241, 246, 252, 259, 270, 272, 274, 275, 292, 326, 334, 338, 340, 342, 347, 355, 355, 356, 360, 368, 373, 375, 376, 380, 382, 394, 403, 403, 404, 431, 433, 476, 513, 598, 605, 617, 635, 806, 809, 836, 840, 873, 880, 912, 918, 940, 945, 987, 998, 1001, 1022, 1029, 1034], "ζ = 1/2": [45, 45, 68, 68, 72, 72, 107, 107, 123, 123, 123, 123, 128, 128, 139, 139, 176, 176, 198, 198, 200, 200, 224, 224, 231, 231, 247, 247, 268, 268, 269, 269, 271, 271, 336, 336, 337, 337, 350, 350, 354, 354, 358, 358, 364, 364, 369, 369, 381, 381, 390, 390, 399, 399, 439, 439, 496, 496, 600, 600, 621, 621, 804, 804, 832, 832, 877, 877, 909, 909, 962, 962, 992, 992, 1016, 1016, 1028, 1028]}, "(0, ζ, 0)": {"ζ = 0": [0, 0, 0, 7, 7, 23, 56, 63, 64, 76, 83, 84, 129, 130, 136, 138, 139, 142, 168, 181, 192, 197, 209, 224, 238, 238, 244, 250, 255, 275, 278, 282, 297, 311, 326, 328, 335, 341, 342, 346, 349, 358, 361, 361, 369, 375, 378, 379, 386, 388, 401, 402, 409, 410, 423, 425, 475, 520, 598, 609, 644, 739, 807, 813, 814, 851, 862, 882, 917, 920, 925, 929, 956, 965, 1005, 1031, 1037, 1038], "ζ = 1/4*": [-32, 16, 28, 30, 51, 61, 65, 69, 72, 78, 92, 106, 122, 126, 127, 132, 134, 138, 160, 164, 199, 200, 206, 226, 232, 240, 246, 248, 266, 272, 274, 275, 294, 307, 329, 334, 339, 342, 347, 347, 350, 357, 358, 362, 365, 371, 376, 385, 388, 393, 394, 408, 410, 411, 412, 422, 485, 516, 598, 607, 660, 724, 812, 813, 818, 849, 862, 875, 916, 922, 925, 933, 953, 962, 1011, 1028, 1038, 1038], "ζ = 7/24*": [-32, 16, 33, 36, 53, 61, 66, 70, 78, 82, 95, 112, 120, 123, 125, 133, 133, 134, 160, 163, 197, 199, 206, 220, 233, 242, 248, 249, 268, 269, 273, 275, 293, 305, 329, 335, 340, 342, 347, 348, 350, 358, 358, 360, 366, 370, 374, 385, 387, 395, 395, 407, 410, 410, 412, 421, 488, 515, 598, 606, 664, 719, 812, 812, 821, 848, 863, 873, 916, 922, 926, 934, 952, 960, 1013, 1028, 1038, 1038], "ζ = 1/2": [-20, -20, 56, 56, 59, 59, 61, 61, 104, 104, 108, 108, 111, 111, 118, 118, 143, 143, 161, 161, 192, 192, 201, 201, 244, 244, 252, 252, 267, 267, 273, 273, 296, 296, 336, 336, 342, 342, 349, 349, 352, 352, 362, 362, 366, 366, 374, 374, 398, 398, 402, 402, 405, 405, 417, 417, 503, 503, 602, 602, 692, 692, 812, 812, 838, 838, 865, 865, 918, 918, 934, 934, 953, 953, 1022, 1022, 1038, 1038]}, "(0, 0, ζ)": {"ζ = 0": [0, 0, 0, 7, 7, 23, 56, 63, 64, 76, 83, 84, 129, 129, 136, 138, 139, 142, 168, 181, 192, 197, 209, 225, 238, 238, 244, 250, 255, 269, 275, 278, 282, 326, 326, 328, 333, 335, 341, 346, 355, 357, 361, 361, 369, 375, 378, 379, 382, 387, 388, 401, 409, 415, 423, 430, 467, 520, 609, 619, 631, 644, 807, 813, 814, 840, 851, 898, 920, 925, 929, 956, 965, 978, 1002, 1005, 1031, 1041], "ζ = 1/4*": [11, 12, 18, 20, 22, 40, 54, 65, 66, 79, 80, 84, 127, 128, 128, 136, 138, 144, 167, 184, 191, 198, 211, 225, 234, 238, 244, 251, 253, 271, 277, 277, 283, 317, 331, 333, 333, 334, 342, 346, 351, 355, 358, 363, 370, 375, 378, 381, 386, 386, 388, 399, 409, 415, 424, 429, 467, 520, 606, 620, 633, 643, 807, 813, 814, 838, 852, 898, 920, 925, 929, 956, 965, 978, 1002, 1005, 1032, 1040], "ζ = 1/2": [16, 18, 19, 20, 33, 52, 62, 68, 70, 72, 84, 86, 117, 127, 128, 129, 139, 148, 166, 186, 189, 199, 218, 220, 232, 236, 247, 251, 252, 274, 275, 278, 284, 311, 333, 333, 335, 340, 342, 344, 345, 355, 355, 364, 371, 375, 379, 385, 386, 387, 389, 396, 409, 414, 425, 428, 467, 520, 604, 623, 635, 641, 808, 813, 814, 836, 853, 898, 920, 925, 929, 956, 965, 978, 1002, 1005, 1033, 1039]}}, "density_of_states": {"bin_width_cm-1": 100, "percent_of_modes": [11, 16, 17, 23, 7, 3, 4, 0, 8, 8, 5], "percent_imaginary": 0.2}, "mean_frequency_cm-1": null, "zero_point_energy_meV_per_atom": null, "vibrational_entropy_J_per_K_mol_atoms": null, "isochoric_heat_capacity_J_per_K_mol_atoms": null}, "structure": {"origin_choice": 2, "cell": {"a": 5.462, "b": 7.585, "c": 8.892}, "sites": [["Li", "2a", 0.25, 0.25, 0.1082], ["Mo", "4e", 0.25, 0.0398, 0.7617], ["As", "2b", 0.25, 0.75, 0.4566], ["O", "2a", 0.25, 0.25, 0.883], ["O", "4e", 0.25, 0.562, 0.5592], ["O", "4f", 0.007, 0.25, 0.6459], ["O", "8g", 0.0055, 0.5683, 0.8348]], "relaxed_in": "r²SCAN", "starting_structure": "a measured one from the Crystallography Open Database"}, "ground_state": {"method": "r²SCAN", "program": "our DFT code", "energy_above_hull_meV_per_atom": 19, "magnetic_order": "none"}, "notes_on_the_results": {"notes": ["There are imaginary modes at 2 of the 8 wavevectors that were calculated. The lowest calculated mode is 25i cm⁻¹ at q = (0, 1/2, 1/2). It has 78% of its kinetic energy on O and 21% on Mo. O moves furthest. So the crystal would probably distort at 0 K, unless zero-point motion prevents it. Heat can make such a structure stable, which harmonic phonons can't show.", "The sums over the modes don't count as values, since they need every mode to be real. With every imaginary mode, which is 0.2% of all, taken as a real one of the same size, the sums over the zone give a mean frequency of 411 cm⁻¹, a zero-point energy of 76.4 meV per atom, and at 298 K an entropy of 20.1 and a heat capacity of 17.9 J/(K·mol of atoms). The lowest gap in the spectrum runs from 439 to 467 cm⁻¹."]}, "run_times": {"this_property": ["Our DFT code, r²SCAN single point (26 atoms, 64 k-points): 25 s on 4 vCPUs (AMD EPYC).", "Our DFT code, r²SCAN single point, 102 runs: from 8 s (26 atoms, 64 k-points) to 64 s (52 atoms, 32 k-points) on 16 vCPUs, summing to 42 min.", "Our DFT code, r²SCAN DFPT permittivity and Born charges with their ground state (26 atoms, 24 k-points, further k-points of its own for the field's response): 28 s on 16 vCPUs (AMD EPYC).", "phonopy, phonon spectrum and thermal properties from given force constants (26 atoms): 6 s on 4 vCPUs (AMD EPYC).", "phonopy, phonon density of states from given force constants (26 atoms): 3 s on 4 vCPUs (AMD EPYC).", "phonopy, phonon dispersion from given force constants (26 atoms): 3 s on 4 vCPUs (AMD EPYC).", "Together these used 11 vCPU-hours."]}}